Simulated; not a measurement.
{"formula": "Hf6MoPt", "space_group": "I4/mmm", "property": "plasma frequency and Fermi velocity", "method": {"name": "r²SCAN", "program": "The DFT code and BoltzTraP2 26.3.1", "known_error": "In our tests on 28 metals, its plasma frequencies missed the measured ones by 13% in the median and were mostly too high, most of all in the magnets Fe and FeSn, at 1.7 and 2.6 times the measured."}, "notes": ["BoltzTraP2 interpolated the bands from 739 irreducible k-points. The sums over the Fermi surface are at 300 K, without spin–orbit coupling. The plasma frequency is Drude's, unscreened. All electrons are taken to have one mean free path λ, which isn't calculated. Correlations that make electrons heavier are left out."], "values": {"plasma_frequency_eV": 3.49, "rms_fermi_velocity_1e5_m_per_s": 2.99, "resistivity_times_mean_free_path_1e-16_ohm_m2": 13.2, "lowest_plasma_frequency_eV": 2.65, "highest_plasma_frequency_eV": 3.84, "resistivity_times_mean_free_path_along_best_axis_1e-16_ohm_m2": 11.2, "resistivity_times_mean_free_path_along_worst_axis_1e-16_ohm_m2": 20.8}, "structure": {"cell": {"a": 4.644, "c": 14.873}, "sites": [["Hf", "4e", 0, 0, 0.2449], ["Hf", "8g", 0, 0.5, 0.1106], ["Mo", "2a", 0, 0, 0], ["Pt", "2b", 0, 0, 0.5]], "relaxed_in": "r²SCAN", "starting_structure": "a calculated one from the Alexandria database"}, "ground_state": {"method": "r²SCAN", "program": "dft", "energy_above_hull_meV_per_atom": 83, "magnetic_order": "none"}, "notes_on_the_results": {"notes": ["The plasma frequency is 3.84 eV in the ab plane and 2.65 along c, with a root mean square of 3.49. On their own k-mesh, these sums have 1.04 states per eV and atom at the Fermi level.", "The resistivity times λ is 11.2 × 10⁻¹⁶ Ω m² in the ab plane and 20.8 along c, with a harmonic mean of 13.2."]}, "run_times": {"this_property": ["r²SCAN single point with band energies, 2 runs (8 atoms, 288 k-points): 30 s (bands at 60 k-points) and 41 s (bands at 117 k-points) on 4 vCPUs (Intel Xeon).", "r²SCAN single point with band energies, 5 runs (8 atoms, 288 k-points): from 15 s (bands at 338 k-points) to 23 s (bands at 739 k-points) on 16 vCPUs (Intel Xeon), summing to 1.7 min.", "BoltzTraP2, band interpolation and Boltzmann transport, 4 runs (8 atoms, 8 bands): from 3 s (60 irreducible k-points) to 9 s (739 irreducible k-points) on 4 vCPUs, summing to 20 s.", "Together these used 33 vCPU-minutes."]}}